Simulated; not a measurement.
{"material": "amorphous Si₁O₁.₄₅N₀.₃₆ on InAs", "family": "amorphous insulators on silicon, germanium and other cubic channels", "design": {"channel": "InAs", "host": "Si", "guest": null, "share": 0.5, "nitrogen": 0.2}, "what": "one periodic stack of amorphous Si₁O₁.₄₅N₀.₃₆ and InAs(001), with two interfaces", "formula": "In48As40N26O101Si64", "method": "A stack is periodic, with two abrupt interfaces on InAs(001), and has no native oxide, interlayer, hydrogen or fixed charge. Both of the channel's faces end in In. The insulator has just enough extra anions to take the electrons of the faces' cut bonds. The insulator was melted and quenched between the faces by the learned potential PET-MAD, with every mass set to 25 u, under restraints that keep the channel whole, its back bonds free of anions, the anions apart and the film unpolarised. Then r²SCAN relaxed it for up to about eight steps at one k-point, with the channel's inner planes held, and lined up the two sides by the potentials at their atoms. The insulator's edges are medians over 6 cells of the glass alone, which PET-MAD quenched and r²SCAN relaxed. They are from PBE0 with 1/ε∞ of exact exchange, in one snapshot of PET-MAD's zero-point and 300 K vibrations. The channel's edges are HSE06's at r²SCAN's lattice, with the valence edge raised as spin–orbit coupling raises r²SCAN's. The code is our DFT code, but for the channel's lattice and spin–orbit shift and the glass's ε∞, which are VASP's.", "check_against_measurements": {"summary": "This method failed its check, against internal photoemission from one group on 12 channels and photoemission from seven groups on silicon. Between channels, a change in the insulator's conduction edge over the channel's valence edge was 0.68 eV off (root mean square), where 0.5 was allowed and predicting no change gives 0.70. A change of insulator was 0.69 eV off for electrons, against 0.64, and 0.87 for holes, against 0.92. Without silica, both were about twice as far off as predicting no change. Against internal photoemission, the conduction edges of insulators other than silica lay 0.5 eV too low on silicon, on average, and 0.5 eV too high on germanium. Barriers for holes were 0.7 eV too high on average, and Al₂O₃'s and HfO₂'s on silicon 0.9 to 2.3 eV too high. Nine of the alloy channels weren't compared, SiGe among them. The channel's gap, which the barrier for electrons subtracts, is unchecked, as are the density, the permittivity and the bonds.", "properties": {}}, "caveats": ["The potential feels no long-range field, and it sets where the ions near the interface end up, and so the interface's dipole. Melting eight pairs again in r²SCAN moved their mean barriers by up to 0.7 eV, and the standard errors leave that out.", "A stack has a gap if r²SCAN gives it over 0.3 eV at its one k-point. The others are averaged in, and the mean is unsound if they are the majority.", "By our own rule, a cell is partly crystallised if its cations' strongest Bragg peak is over half a perfect crystal's. Glassy ones have 0.15 to 0.4 of it, and some lie between.", "The hybrid's gaps of these glasses can miss those of real films by about 2 eV either way. Silica's is 9.9 eV against a measured 8.9 (Afanas'ev and Stesmans, 2000)."], "this_stack": {"electron_barrier_ev": 4.034, "hole_barrier_ev": 3.13, "r2scan_gap_at_one_k_point_ev": 0.835}, "mean_of_all_stacks": {"electron_barrier_ev": 4.679, "hole_barrier_ev": 2.483, "percent_with_a_gap": 50.0}, "partly_crystallised": false, "strongest_bragg_peak_of_the_cations": 0.168, "mean_atom_of_the_channel_faces": {"bonds_to_insulator_anions": 2.25, "bonds_to_insulator_cations": 0.188, "bonds_along_the_face": 0.0, "share_with_under_four_bonds": 0.062}, "largest_force_left_ev_angstrom": 0.07, "quench_ps": 13.8, "structure_from_learned_potential": {"lattice_angstrom": [[12.219, 0.0, 0.0], [0.0, 12.219, 0.0], [0.0, 0.0, 34.995]], "sites_fractional": [["In", 0.0156, 0.0152, 0.4151], ["In", 0.2441, 0.2515, 0.4303], ["In", 0.9781, 0.4549, 0.434], ["In", 0.4004, 0.7787, 0.4593], ["In", 0.474, 0.0244, 0.4235], ["In", 0.7208, 0.2327, 0.4304], ["In", 0.49, 0.4755, 0.4366], ["In", 0.781, 0.7751, 0.4342], ["As", 0.1297, 0.3841, 0.3886], ["As", 0.357, 0.1387, 0.3796], ["As", 0.1422, 0.858, 0.3937], ["As", 0.3845, 0.6349, 0.4003], ["As", 0.6269, 0.3817, 0.3897], ["As", 0.8626, 0.1315, 0.385], ["As", 0.6256, 0.8905, 0.3954], ["As", 0.8867, 0.6228, 0.3946], ["In", 0.0036, 0.2554, 0.3467], ["In", 0.2376, 0.9878, 0.3457], ["In", 0.0072, 0.7527, 0.3493], ["In", 0.2563, 0.5129, 0.3489], ["In", 0.5056, 0.256, 0.346], ["In", 0.745, 0.9967, 0.3457], ["In", 0.5062, 0.7536, 0.351], ["In", 0.7572, 0.5102, 0.3486], ["As", 0.125, 0.125, 0.3055], ["As", 0.375, 0.375, 0.3055], ["As", 0.125, 0.625, 0.3055], ["As", 0.375, 0.875, 0.3055], ["As", 0.625, 0.125, 0.3055], ["As", 0.875, 0.375, 0.3055], ["As", 0.625, 0.625, 0.3055], ["As", 0.875, 0.875, 0.3055], ["In", 0.0, 0.0, 0.2619], ["In", 0.25, 0.25, 0.2619], ["In", 0.0, 0.5, 0.2619], ["In", 0.25, 0.75, 0.2619], ["In", 0.5, 0.0, 0.2619], ["In", 0.75, 0.25, 0.2619], ["In", 0.5, 0.5, 0.2619], ["In", 0.75, 0.75, 0.2619], ["As", 0.125, 0.375, 0.2182], ["As", 0.375, 0.125, 0.2182], ["As", 0.125, 0.875, 0.2182], ["As", 0.375, 0.625, 0.2182], ["As", 0.625, 0.375, 0.2182], ["As", 0.875, 0.125, 0.2182], ["As", 0.625, 0.875, 0.2182], ["As", 0.875, 0.625, 0.2182], ["In", 0.0, 0.25, 0.1746], ["In", 0.25, 0.0, 0.1746], ["In", 0.0, 0.75, 0.1746], ["In", 0.25, 0.5, 0.1746], ["In", 0.5, 0.25, 0.1746], ["In", 0.75, 0.0, 0.1746], ["In", 0.5, 0.75, 0.1746], ["In", 0.75, 0.5, 0.1746], ["As", 0.125, 0.125, 0.1309], ["As", 0.375, 0.375, 0.1309], ["As", 0.125, 0.625, 0.1309], ["As", 0.375, 0.875, 0.1309], ["As", 0.625, 0.125, 0.1309], ["As", 0.875, 0.375, 0.1309], ["As", 0.625, 0.625, 0.1309], ["As", 0.875, 0.875, 0.1309], ["In", 0.9957, 0.0069, 0.088], ["In", 0.2559, 0.2412, 0.0888], ["In", 0.9937, 0.5048, 0.0885], ["In", 0.2394, 0.7623, 0.0883], ["In", 0.4999, 0.9982, 0.0851], ["In", 0.7427, 0.2572, 0.0864], ["In", 0.5008, 0.5041, 0.0868], ["In", 0.7401, 0.754, 0.0867], ["As", 0.1369, 0.3865, 0.0534], ["As", 0.3628, 0.1144, 0.0389], ["As", 0.1302, 0.8995, 0.0432], ["As", 0.3847, 0.6598, 0.0484], ["As", 0.6342, 0.3937, 0.0437], ["As", 0.8911, 0.1419, 0.0425], ["As", 0.6161, 0.8652, 0.0405], ["As", 0.8923, 0.6433, 0.0384], ["In", 0.059, 0.2555, 0.0025], ["In", 0.2476, 0.9929, 0.984], ["In", 0.0221, 0.7802, 0.9957], ["In", 0.2638, 0.5231, 0.0144], ["In", 0.4747, 0.2796, 0.0126], ["In", 0.7744, 0.9869, 0.0119], ["In", 0.4469, 0.7721, 0.9822], ["In", 0.8349, 0.5301, 0.9793], ["Si", 0.878, 0.9345, 0.9295], ["O", 0.8298, 0.0591, 0.93], ["O", 0.5261, 0.6205, 0.9799], ["O", 0.4933, 0.2886, 0.7074], ["O", 0.8319, 0.7975, 0.6781], ["Si", 0.9973, 0.3502, 0.7241], ["Si", 0.7494, 0.3227, 0.6004], ["O", 0.0731, 0.4553, 0.7169], ["N", 0.2906, 0.8203, 0.7404], ["O", 0.077, 0.2518, 0.7351], ["Si", 0.3765, 0.0205, 0.5129], ["O", 0.2833, 0.3397, 0.6791], ["O", 0.1679, 0.0978, 0.4451], ["N", 0.1904, 0.4969, 0.96], ["O", 0.9638, 0.9112, 0.5375], ["Si", 0.74, 0.7468, 0.8237], ["O", 0.7412, 0.339, 0.5542], ["N", 0.7677, 0.8505, 0.9147], ["Si", 0.6958, 0.2627, 0.5197], ["O", 0.1803, 0.3431, 0.4861], ["O", 0.2661, 0.9168, 0.8098], ["Si", 0.1055, 0.9839, 0.8978], ["O", 0.753, 0.0927, 0.7993], ["Si", 0.2562, 0.3721, 0.9557], ["Si", 0.7581, 0.1332, 0.6544], ["N", 0.1897, 0.8729, 0.8854], ["O", 0.9504, 0.3143, 0.9652], ["O", 0.0453, 0.8094, 0.7505], ["Si", 0.4567, 0.4928, 0.7649], ["O", 0.0345, 0.2749, 0.8261], ["O", 0.5465, 0.9839, 0.6979], ["O", 0.5509, 0.172, 0.4458], ["O", 0.4152, 0.3407, 0.8492], ["Si", 0.1615, 0.7722, 0.7295], ["Si", 0.603, 0.5761, 0.9481], ["O", 0.7458, 0.6538, 0.7247], ["O", 0.4448, 0.9753, 0.7646], ["O", 0.996, 0.5692, 0.7741], ["N", 0.8115, 0.3096, 0.8167], ["O", 0.6162, 0.1057, 0.9058], ["Si", 0.5587, 0.0073, 0.7429], ["O", 0.6088, 0.247, 0.8271], ["N", 0.6947, 0.678, 0.8638], ["N", 0.3301, 0.9673, 0.6818], ["Si", 0.159, 0.6026, 0.9311], ["Si", 0.7327, 0.1974, 0.8276], ["O", 0.3255, 0.7335, 0.5316], ["Si", 0.5784, 0.5916, 0.864], ["O", 0.1274, 0.6501, 0.5248], ["Si", 0.9244, 0.2106, 0.4824], ["N", 0.4741, 0.0129, 0.6229], ["Si", 0.3167, 0.8316, 0.6908], ["O", 0.726, 0.8785, 0.8257], ["Si", 0.2258, 0.4313, 0.5729], ["Si", 0.4482, 0.7904, 0.5426], ["O", 0.8765, 0.3372, 0.6142], ["O", 0.2937, 0.5332, 0.4975], ["Si", 0.4874, 0.2376, 0.4808], ["O", 0.3795, 0.4536, 0.7304], ["O", 0.8984, 0.8788, 0.4621], ["O", 0.9517, 0.0753, 0.4807], ["Si", 0.9426, 0.2804, 0.6493], ["O", 0.7821, 0.1494, 0.8663], ["N", 0.44, 0.8023, 0.6661], ["Si", 0.1966, 0.8334, 0.8384], ["O", 0.2656, 0.6679, 0.9109], ["O", 0.6444, 0.6813, 0.4453], ["N", 0.9255, 0.4923, 0.8441], ["Si", 0.207, 0.2822, 0.6459], ["O", 0.5829, 0.3102, 0.5006], ["Si", 0.2084, 0.0052, 0.4755], ["Si", 0.0415, 0.576, 0.7306], ["O", 0.3556, 0.388, 0.9878], ["N", 0.5494, 0.2424, 0.961], ["O", 0.5415, 0.5345, 0.487], ["O", 0.1896, 0.261, 0.965], ["N", 0.3479, 0.9527, 0.4672], ["O", 0.7194, 0.6476, 0.9422], ["O", 0.6512, 0.8157, 0.6407], ["O", 0.7834, 0.5907, 0.6557], ["Si", 0.7897, 0.3715, 0.774], ["O", 0.4701, 0.6545, 0.8508], ["Si", 0.7695, 0.8735, 0.6465], ["Si", 0.9021, 0.576, 0.8056], ["Si", 0.1284, 0.1814, 0.8363], ["N", 0.0975, 0.4438, 0.5523], ["O", 0.6821, 0.4272, 0.619], ["O", 0.5802, 0.1374, 0.7491], ["O", 0.3849, 0.5778, 0.7894], ["O", 0.1409, 0.0299, 0.9388], ["O", 0.9656, 0.2753, 0.4444], ["Si", 0.9722, 0.8197, 0.7906], ["Si", 0.7948, 0.6672, 0.548], ["Si", 0.3578, 0.881, 0.7777], ["O", 0.6928, 0.3263, 0.7469], ["O", 0.6696, 0.9433, 0.7575], ["O", 0.1872, 0.7934, 0.6829], ["Si", 0.3649, 0.3296, 0.715], ["O", 0.6524, 0.1492, 0.538], ["O", 0.7496, 0.0012, 0.6575], ["O", 0.9799, 0.932, 0.9007], ["Si", 0.702, 0.0865, 0.5744], ["N", 0.2359, 0.1506, 0.6442], ["O", 0.57, 0.5478, 0.7479], ["Si", 0.226, 0.791, 0.9266], ["Si", 0.1833, 0.1848, 0.7503], ["O", 0.6886, 0.198, 0.6872], ["O", 0.3068, 0.364, 0.9127], ["N", 0.4352, 0.9343, 0.5432], ["O", 0.2714, 0.5582, 0.573], ["N", 0.8747, 0.7147, 0.808], ["Si", 0.746, 0.1441, 0.9105], ["O", 0.9497, 0.629, 0.7027], ["O", 0.7359, 0.6154, 0.5848], ["O", 0.6577, 0.4547, 0.958], ["Si", 0.256, 0.6206, 0.5323], ["Si", 0.2462, 0.0712, 0.68], ["Si", 0.0292, 0.5588, 0.5299], ["Si", 0.5083, 0.9393, 0.5864], ["Si", 0.7606, 0.9624, 0.791], ["O", 0.3099, 0.366, 0.5433], ["O", 0.5505, 0.8122, 0.9329], ["Si", 0.8837, 0.3384, 0.9278], ["O", 0.4989, 0.3842, 0.7864], ["N", 0.3873, 0.3341, 0.4662], ["O", 0.4356, 0.7884, 0.7968], ["O", 0.2299, 0.2401, 0.8569], ["Si", 0.9301, 0.3443, 0.8427], ["O", 0.8871, 0.9219, 0.7823], ["O", 0.1029, 0.925, 0.4811], ["O", 0.4353, 0.1386, 0.5059], ["O", 0.4047, 0.175, 0.8973], ["Si", 0.6109, 0.2398, 0.7222], ["Si", 0.0657, 0.3695, 0.512], ["O", 0.8933, 0.6744, 0.8949], ["O", 0.9214, 0.6218, 0.5461], ["Si", 0.9445, 0.5496, 0.8914], ["N", 0.7605, 0.2706, 0.9312], ["O", 0.7235, 0.6326, 0.5113], ["Si", 0.6382, 0.3323, 0.9403], ["N", 0.1121, 0.7267, 0.9493], ["N", 0.7141, 0.1845, 0.6104], ["O", 0.89, 0.1588, 0.6552], ["Si", 0.3838, 0.6825, 0.8179], ["Si", 0.5348, 0.7487, 0.6333], ["O", 0.2598, 0.7152, 0.8312], ["O", 0.7913, 0.8004, 0.5467], ["O", 0.5741, 0.3177, 0.898], ["O", 0.0964, 0.0752, 0.8623], ["O", 0.2458, 0.0526, 0.5171], ["O", 0.0724, 0.2943, 0.6464], ["Si", 0.6505, 0.8891, 0.9377], ["O", 0.0681, 0.8285, 0.8225], ["O", 0.0751, 0.5578, 0.8972], ["O", 0.7767, 0.5141, 0.7813], ["Si", 0.682, 0.6039, 0.7599], ["N", 0.5, 0.7916, 0.5877], ["O", 0.6587, 0.6954, 0.7914], ["O", 0.166, 0.1437, 0.7934], ["Si", 0.8295, 0.6689, 0.6892], ["O", 0.2995, 0.25, 0.7453], ["O", 0.9011, 0.9003, 0.9738], ["N", 0.5205, 0.7517, 0.5033], ["O", 0.5504, 0.559, 0.907], ["O", 0.8199, 0.0333, 0.562], ["N", 0.9984, 0.4778, 0.4915], ["Si", 0.5226, 0.1985, 0.9161], ["O", 0.9119, 0.3735, 0.7581], ["O", 0.6356, 0.9732, 0.5774], ["O", 0.5732, 0.6189, 0.6344], ["Si", 0.855, 0.9049, 0.5653], ["Si", 0.9727, 0.944, 0.4931], ["O", 0.855, 0.874, 0.6104], ["N", 0.7883, 0.2375, 0.4852], ["O", 0.5966, 0.4764, 0.8408], ["Si", 0.6912, 0.5608, 0.6239], ["Si", 0.4595, 0.9524, 0.6639], ["O", 0.1868, 0.0803, 0.7213], ["O", 0.999, 0.2563, 0.518], ["N", 0.3158, 0.8562, 0.9564], ["Si", 0.5341, 0.3591, 0.8308], ["O", 0.6585, 0.9848, 0.9668], ["N", 0.8724, 0.4769, 0.9242], ["Si", 0.3009, 0.3977, 0.4989], ["O", 0.1549, 0.6403, 0.732], ["O", 0.9349, 0.304, 0.8865], ["Si", 0.7689, 0.7121, 0.9043], ["Si", 0.3362, 0.28, 0.8794], ["O", 0.237, 0.3637, 0.6108], ["Si", 0.6072, 0.6484, 0.4883], ["O", 0.9126, 0.3398, 0.6892]]}, "structure_after_r2scan": {"lattice_angstrom": [[12.219, 0.0, 0.0], [0.0, 12.219, 0.0], [0.0, 0.0, 34.995]], "sites_fractional": [["In", 0.0192, 0.0138, 0.4181], ["In", 0.2482, 0.2404, 0.4323], ["In", 0.9824, 0.4439, 0.436], ["In", 0.4078, 0.7659, 0.4614], ["In", 0.4766, 0.0131, 0.4256], ["In", 0.7238, 0.2234, 0.4322], ["In", 0.4904, 0.4662, 0.4388], ["In", 0.784, 0.7637, 0.436], ["As", 0.1336, 0.3748, 0.3902], ["As", 0.3611, 0.1298, 0.3812], ["As", 0.1408, 0.855, 0.3947], ["As", 0.3851, 0.6277, 0.4018], ["As", 0.6288, 0.3748, 0.3918], ["As", 0.8651, 0.1256, 0.3864], ["As", 0.6296, 0.882, 0.3969], ["As", 0.8906, 0.6144, 0.3957], ["In", 0.0021, 0.253, 0.3473], ["In", 0.2357, 0.9853, 0.3464], ["In", 0.0053, 0.7511, 0.3498], ["In", 0.2541, 0.5097, 0.3499], ["In", 0.5047, 0.2538, 0.3471], ["In", 0.7438, 0.9948, 0.3463], ["In", 0.5049, 0.7497, 0.352], ["In", 0.7552, 0.5077, 0.3499], ["As", 0.125, 0.125, 0.3055], ["As", 0.375, 0.375, 0.3055], ["As", 0.125, 0.625, 0.3055], ["As", 0.375, 0.875, 0.3055], ["As", 0.625, 0.125, 0.3055], ["As", 0.875, 0.375, 0.3055], ["As", 0.625, 0.625, 0.3055], ["As", 0.875, 0.875, 0.3055], ["In", 0.0, 0.0, 0.2619], ["In", 0.25, 0.25, 0.2619], ["In", 0.0, 0.5, 0.2619], ["In", 0.25, 0.75, 0.2619], ["In", 0.5, 0.0, 0.2619], ["In", 0.75, 0.25, 0.2619], ["In", 0.5, 0.5, 0.2619], ["In", 0.75, 0.75, 0.2619], ["As", 0.125, 0.375, 0.2182], ["As", 0.375, 0.125, 0.2182], ["As", 0.125, 0.875, 0.2182], ["As", 0.375, 0.625, 0.2182], ["As", 0.625, 0.375, 0.2182], ["As", 0.875, 0.125, 0.2182], ["As", 0.625, 0.875, 0.2182], ["As", 0.875, 0.625, 0.2182], ["In", 0.0, 0.25, 0.1746], ["In", 0.25, 0.0, 0.1746], ["In", 0.0, 0.75, 0.1746], ["In", 0.25, 0.5, 0.1746], ["In", 0.5, 0.25, 0.1746], ["In", 0.75, 0.0, 0.1746], ["In", 0.5, 0.75, 0.1746], ["In", 0.75, 0.5, 0.1746], ["As", 0.125, 0.125, 0.1309], ["As", 0.375, 0.375, 0.1309], ["As", 0.125, 0.625, 0.1309], ["As", 0.375, 0.875, 0.1309], ["As", 0.625, 0.125, 0.1309], ["As", 0.875, 0.375, 0.1309], ["As", 0.625, 0.625, 0.1309], ["As", 0.875, 0.875, 0.1309], ["In", 0.9965, 0.0058, 0.0873], ["In", 0.2582, 0.2381, 0.0886], ["In", 0.9946, 0.505, 0.0891], ["In", 0.2426, 0.7588, 0.0877], ["In", 0.502, 0.996, 0.0853], ["In", 0.7417, 0.2574, 0.0863], ["In", 0.5009, 0.503, 0.0873], ["In", 0.743, 0.7501, 0.0864], ["As", 0.1317, 0.3791, 0.0548], ["As", 0.3638, 0.1086, 0.0394], ["As", 0.1315, 0.8953, 0.0437], ["As", 0.384, 0.6513, 0.0472], ["As", 0.6327, 0.3938, 0.0442], ["As", 0.8852, 0.1362, 0.0413], ["As", 0.6115, 0.8565, 0.0412], ["As", 0.8938, 0.6358, 0.0384], ["In", 0.0449, 0.2517, 0.0042], ["In", 0.2512, 0.9831, 0.9854], ["In", 0.0243, 0.7715, 0.997], ["In", 0.2597, 0.511, 0.0159], ["In", 0.4753, 0.2751, 0.014], ["In", 0.7719, 0.9757, 0.0116], ["In", 0.4528, 0.7589, 0.9816], ["In", 0.8581, 0.5094, 0.9812], ["Si", 0.8808, 0.9241, 0.9311], ["O", 0.8338, 0.0493, 0.9342], ["O", 0.542, 0.6122, 0.9829], ["O", 0.502, 0.2717, 0.7099], ["O", 0.8387, 0.7793, 0.6796], ["Si", 0.0041, 0.3318, 0.7257], ["Si", 0.7557, 0.3041, 0.6025], ["O", 0.0797, 0.4364, 0.7175], ["N", 0.2989, 0.8007, 0.7426], ["O", 0.0841, 0.2348, 0.7378], ["Si", 0.3824, 0.0073, 0.5151], ["O", 0.2914, 0.3217, 0.6811], ["O", 0.1731, 0.0868, 0.4481], ["N", 0.1856, 0.4878, 0.9617], ["O", 0.9712, 0.8964, 0.5396], ["Si", 0.7466, 0.73, 0.8242], ["O", 0.7483, 0.3206, 0.5565], ["N", 0.7715, 0.8418, 0.9152], ["Si", 0.7017, 0.2463, 0.5217], ["O", 0.1848, 0.3282, 0.4885], ["O", 0.2732, 0.8993, 0.8116], ["Si", 0.1095, 0.9703, 0.899], ["O", 0.7602, 0.0766, 0.8027], ["Si", 0.2458, 0.3608, 0.9566], ["Si", 0.7642, 0.1138, 0.6564], ["N", 0.1939, 0.8593, 0.887], ["O", 0.9351, 0.3432, 0.9723], ["O", 0.0543, 0.7924, 0.7521], ["Si", 0.4637, 0.4751, 0.7672], ["O", 0.0444, 0.2615, 0.8297], ["O", 0.5544, 0.9658, 0.7001], ["O", 0.5552, 0.16, 0.4477], ["O", 0.4243, 0.3278, 0.8534], ["Si", 0.1698, 0.7539, 0.731], ["Si", 0.6192, 0.568, 0.9507], ["O", 0.7563, 0.6355, 0.7268], ["O", 0.4532, 0.9559, 0.767], ["O", 0.0027, 0.553, 0.7738], ["N", 0.8212, 0.295, 0.8196], ["O", 0.6243, 0.1002, 0.9082], ["Si", 0.5661, 0.9894, 0.745], ["O", 0.6184, 0.2338, 0.8315], ["N", 0.7015, 0.6645, 0.8651], ["N", 0.3395, 0.9506, 0.685], ["Si", 0.1612, 0.5943, 0.9324], ["Si", 0.7422, 0.1829, 0.8303], ["O", 0.3314, 0.7175, 0.5345], ["Si", 0.5864, 0.5777, 0.8666], ["O", 0.1328, 0.6348, 0.5276], ["Si", 0.9298, 0.1961, 0.4842], ["N", 0.4816, 0.9963, 0.6254], ["Si", 0.3256, 0.8146, 0.693], ["O", 0.7339, 0.8617, 0.8271], ["Si", 0.2299, 0.4154, 0.5752], ["Si", 0.4534, 0.7761, 0.5446], ["O", 0.8827, 0.3178, 0.6168], ["O", 0.2987, 0.5178, 0.5002], ["Si", 0.4927, 0.2248, 0.4829], ["O", 0.3854, 0.4346, 0.7332], ["O", 0.9019, 0.8618, 0.4654], ["O", 0.9573, 0.06, 0.4821], ["Si", 0.9491, 0.2598, 0.6515], ["O", 0.7945, 0.1365, 0.8691], ["N", 0.4479, 0.7853, 0.6681], ["Si", 0.2026, 0.8169, 0.84], ["O", 0.2716, 0.6573, 0.9143], ["O", 0.6494, 0.6678, 0.4473], ["N", 0.9348, 0.4799, 0.8443], ["Si", 0.2143, 0.2644, 0.648], ["O", 0.5886, 0.2954, 0.5032], ["Si", 0.214, 0.9923, 0.4777], ["Si", 0.0492, 0.558, 0.7304], ["O", 0.3437, 0.37, 0.9897], ["N", 0.5608, 0.2335, 0.9651], ["O", 0.5461, 0.5209, 0.4892], ["O", 0.1687, 0.2555, 0.9646], ["N", 0.3532, 0.9404, 0.4695], ["O", 0.7313, 0.6425, 0.944], ["O", 0.6587, 0.7972, 0.6423], ["O", 0.7877, 0.5712, 0.6579], ["Si", 0.7982, 0.3538, 0.7762], ["O", 0.4747, 0.6366, 0.8545], ["Si", 0.7766, 0.8554, 0.648], ["Si", 0.9095, 0.5604, 0.8052], ["Si", 0.1367, 0.1659, 0.8379], ["N", 0.1021, 0.4283, 0.5542], ["O", 0.6888, 0.409, 0.6211], ["O", 0.5862, 0.1196, 0.7518], ["O", 0.3937, 0.5607, 0.7921], ["O", 0.1443, 0.016, 0.9402], ["O", 0.9747, 0.2609, 0.4468], ["Si", 0.9793, 0.8032, 0.7918], ["Si", 0.8003, 0.6511, 0.5499], ["Si", 0.3656, 0.8622, 0.7799], ["O", 0.7006, 0.3061, 0.75], ["O", 0.6782, 0.928, 0.7596], ["O", 0.1959, 0.7777, 0.6848], ["Si", 0.373, 0.3113, 0.717], ["O", 0.6588, 0.1325, 0.5398], ["O", 0.7558, 0.9821, 0.66], ["O", 0.9832, 0.9212, 0.9029], ["Si", 0.7078, 0.0694, 0.5761], ["N", 0.2462, 0.1333, 0.6462], ["O", 0.5772, 0.5281, 0.7495], ["Si", 0.2307, 0.7812, 0.9285], ["Si", 0.1907, 0.1669, 0.7518], ["O", 0.697, 0.1786, 0.6899], ["O", 0.3009, 0.3506, 0.9144], ["N", 0.4402, 0.9199, 0.5454], ["O", 0.2763, 0.5418, 0.5755], ["N", 0.8812, 0.6984, 0.8081], ["Si", 0.7545, 0.1355, 0.9128], ["O", 0.9583, 0.6115, 0.7024], ["O", 0.7432, 0.5985, 0.5869], ["O", 0.6728, 0.4459, 0.9615], ["Si", 0.2613, 0.6051, 0.5348], ["Si", 0.2546, 0.0535, 0.6818], ["Si", 0.0345, 0.5435, 0.5319], ["Si", 0.5142, 0.9241, 0.5884], ["Si", 0.769, 0.9471, 0.793], ["O", 0.3139, 0.3496, 0.5459], ["O", 0.5527, 0.798, 0.9317], ["Si", 0.8859, 0.3397, 0.9286], ["O", 0.5053, 0.3672, 0.7895], ["N", 0.3924, 0.3209, 0.4688], ["O", 0.4427, 0.7711, 0.8001], ["O", 0.2407, 0.2202, 0.8586], ["Si", 0.9401, 0.3321, 0.8452], ["O", 0.8959, 0.9074, 0.7842], ["O", 0.1091, 0.9113, 0.4831], ["O", 0.4411, 0.1257, 0.5081], ["O", 0.4115, 0.1672, 0.903], ["Si", 0.6189, 0.221, 0.7246], ["Si", 0.0694, 0.354, 0.5138], ["O", 0.9023, 0.671, 0.894], ["O", 0.9269, 0.6066, 0.548], ["Si", 0.9509, 0.5449, 0.8902], ["N", 0.77, 0.2619, 0.9334], ["O", 0.7279, 0.6172, 0.5134], ["Si", 0.6481, 0.3243, 0.944], ["N", 0.1165, 0.7181, 0.9514], ["N", 0.7197, 0.1662, 0.6127], ["O", 0.8962, 0.1386, 0.6575], ["Si", 0.3909, 0.665, 0.8208], ["Si", 0.5418, 0.7313, 0.6348], ["O", 0.2665, 0.6985, 0.834], ["O", 0.7974, 0.7843, 0.549], ["O", 0.581, 0.3118, 0.9024], ["O", 0.1008, 0.0611, 0.8638], ["O", 0.2516, 0.0386, 0.5196], ["O", 0.0792, 0.272, 0.6498], ["Si", 0.6515, 0.8763, 0.9367], ["O", 0.0745, 0.8117, 0.8241], ["O", 0.081, 0.5518, 0.8974], ["O", 0.7836, 0.4966, 0.7828], ["Si", 0.6889, 0.5857, 0.7611], ["N", 0.5051, 0.7764, 0.5898], ["O", 0.6645, 0.6772, 0.7925], ["O", 0.1727, 0.1274, 0.7952], ["Si", 0.8366, 0.6506, 0.6903], ["O", 0.3075, 0.231, 0.7471], ["O", 0.9013, 0.8889, 0.9758], ["N", 0.5266, 0.7388, 0.5053], ["O", 0.5641, 0.5466, 0.9103], ["O", 0.8263, 0.0169, 0.5643], ["N", 0.0029, 0.463, 0.4936], ["Si", 0.5314, 0.1921, 0.9198], ["O", 0.9199, 0.3566, 0.7601], ["O", 0.642, 0.9559, 0.5791], ["O", 0.579, 0.6009, 0.6359], ["Si", 0.8621, 0.8888, 0.5671], ["Si", 0.9787, 0.9281, 0.4949], ["O", 0.863, 0.8576, 0.6122], ["N", 0.7936, 0.2232, 0.4869], ["O", 0.6046, 0.4622, 0.8435], ["Si", 0.6968, 0.5427, 0.6254], ["Si", 0.4678, 0.9353, 0.6659], ["O", 0.1929, 0.0627, 0.7228], ["O", 0.0027, 0.241, 0.5203], ["N", 0.3193, 0.8452, 0.959], ["Si", 0.5421, 0.3452, 0.8337], ["O", 0.6551, 0.9692, 0.9671], ["N", 0.8739, 0.4762, 0.9221], ["Si", 0.3053, 0.3826, 0.5015], ["O", 0.1626, 0.6221, 0.7328], ["O", 0.947, 0.2962, 0.8902], ["Si", 0.7769, 0.7026, 0.9048], ["Si", 0.3417, 0.267, 0.8823], ["O", 0.2388, 0.3498, 0.6136], ["Si", 0.6123, 0.6347, 0.4903], ["O", 0.9179, 0.3189, 0.6914]]}, "definitions": "The barrier for holes is the channel's valence edge less the insulator's, and that for electrons is the insulator's conduction edge less the channel's. By our own rule, the glass's valence edge passes over one filled level for every 20 anions, which in oxides usually puts it 0.2 to 0.7 eV under the highest, and with nitrogen can put it further. Its conduction edge passes over up to as many empty levels that are spread over fewer than ten atoms.", "run_times": ["r²SCAN and HSE06 on the channel's crystal in our DFT code (8 atoms): 52 s on 16 vCPUs (AMD EPYC).", "melt, quench and vibrations of the glass with PET-MAD, 6 runs (121 atoms): 1,526 to 1,768 s each on 4 vCPUs (Intel Xeon).", "r²SCAN relaxation of the glass in our DFT code, 6 runs (121 atoms): 119 to 493 s each on 16 vCPUs (AMD EPYC, Intel Xeon).", "levels of the glass in our DFT code, once with HSE06 and twice with dielectric-dependent PBE0, 6 runs (121 atoms): 172 to 542 s each on 16 vCPUs (AMD EPYC, Intel Xeon).", "melt and quench of the insulator on the channel with PET-MAD, 10 runs (279 atoms): 691 to 1,629 s each on 16 vCPUs (AMD EPYC, Intel Xeon).", "r²SCAN relaxation of the stack in our DFT code, 10 runs (279 atoms): 286 to 917 s each on 16 vCPUs (AMD EPYC, Intel Xeon)."]}